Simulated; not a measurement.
{"material": "amorphous Hf₈₂Al₁₈ oxide", "family": "amorphous high-κ oxides", "design": {"base": "Hf", "second": "Al", "second_percent": 18, "third": null, "third_percent": 0, "fourth": null, "fourth_percent": 0, "nitrogen": 0}, "nominal_atomic_percent": {"Al": 6.19, "Hf": 28.18, "O": 65.64}, "method": "One cell of this glass, which learned potentials quenched from the melt and DFT then relaxed. One cell's values scatter about the glass's. Springs kept the hot anions from pairing. So fast a quench leaves more disorder than a real glass has, and the composition may really crystallise or unmix. VASP then calculated the cells in r²SCAN+rVV10 at one k-point, without spin. A cell counts as relaxed if no force is over 0.15 eV/Å. A learned potential proposes how the ions follow a strain or a field, and directions in which it slides are pinned. That can leave one cell's modulus a fifth too high. The moduli are Voigt's averages, an upper bound. Neighbours are counted within 1.32 times the cation's usual distance to its three nearest anions, and their means are over the cations. The mean bond length averages each kind of bond's median. The formation energy is from the elements' crystals and molecules, whose runs had their own cutoff and k-meshes, with no correction. The electrons' responses are plain r²SCAN's. The spectrum is of independent electrons on a finer mesh, with the empty bands raised by HSE06's shift. Tauc's line is fitted where α is 30,000 to 200,000 per cm, and no gap is given where it ends well below the cells' lowest transitions. The index is at 633 nm, from ε∞ in a finite field, with that spectrum's dispersion.", "check_against_measurements": {"summary": "Against measurements on dense films and bulk glasses of oxides and oxynitrides, this method's mean error, and its root-mean-square error in a change, were: density 1% low and 5% (45 cases); Young's modulus 18% low and 21% (29 cases); index 1% high and 3% (34 cases); dielectric constant κ 3% low and 37% (76 cases); Tauc gap 13% low and 23% (31 cases, and 1 with no value). Over amorphous materials of all sorts, they were 1% high and 2% for 50 bond lengths, and 1% high and 13% for 53 coordination numbers. No formation energy or thermal conductivity was compared.", "properties": {"density": {"bar": "met", "least_change_taken_as_resolved": "12%"}, "Young's modulus": {"bar": "missed, with an error in a change of 21% (23% among films), against a bar of 11% and 64% for predicting no change", "least_change_taken_as_resolved": "26%"}, "refractive index": {"bar": "missed, with an error in a change of 4.1% among films, against a bar of 3.5% and 19% for predicting no change", "least_change_taken_as_resolved": "7%"}, "dielectric constant κ": {"bar": "missed, with an error in a change of 37% (45% among films), against a bar of 15% and 90% for predicting no change", "least_change_taken_as_resolved": "57%"}, "Tauc gap": {"bar": "missed, with an error in a change of 23%, against a bar of 9% and 39% for predicting no change", "least_change_taken_as_resolved": "26%"}, "mean bond length": {"bar": "missed, with an error in a change of 2.7% among films, against a bar of 2% and 22% for predicting no change", "least_change_taken_as_resolved": "4%"}, "mean coordination number": {"bar": "missed, with an error in a change of 13% (15% among films), against a bar of 10% and 69% for predicting no change", "least_change_taken_as_resolved": "17%"}}}, "atoms_in_the_cell": {"Al": 6, "Hf": 28, "O": 65}, "density_g_per_cm3": 8.962, "youngs_modulus_gpa": 155.421, "mean_coordination": 6.206, "mean_bond_length_angstrom": 2.079, "formation_energy_ev_per_atom": -3.663, "bulk_modulus_gpa": 144.315, "shear_modulus_gpa": 58.849, "failures": [], "structure_from_the_learned_potential": {"cubic_cell_side_angstrom": 10.517, "positions_angstrom": {"Al": [[2.82, 6.504, 5.035], [7.62, 8.321, 6.478], [2.525, 10.228, 2.198], [3.212, 3.239, 3.706], [5.445, 1.142, 4.513], [8.068, 5.692, 1.163]], "Hf": [[5.906, 4.846, 9.254], [8.801, 4.251, 7.318], [10.239, 9.533, 7.588], [4.774, 0.083, 0.45], [5.065, 7.455, 0.787], [2.115, 5.06, 8.679], [10.158, 7.511, 4.407], [2.098, 6.102, 2.17], [10.204, 3.428, 1.318], [2.283, 9.932, 5.819], [6.098, 3.183, 1.72], [1.32, 2.042, 7.682], [5.441, 4.209, 5.896], [0.151, 1.202, 4.017], [4.699, 8.719, 3.994], [4.771, 1.405, 7.934], [7.669, 1.487, 9.866], [2.135, 8.269, 9.615], [7.201, 6.769, 3.948], [8.003, 1.176, 6.557], [7.425, 8.855, 9.434], [7.754, 9.985, 2.311], [10.493, 0.221, 0.299], [8.183, 3.578, 4.043], [4.859, 7.246, 7.279], [9.699, 6.565, 9.416], [2.8, 2.818, 0.506], [0.827, 4.208, 5.298]], "O": [[9.611, 5.146, 0.442], [10.453, 5.334, 7.958], [9.59, 0.405, 2.441], [6.309, 9.114, 0.712], [8.822, 1.651, 4.772], [8.095, 2.493, 8.161], [6.248, 10.214, 3.658], [6.499, 2.324, 3.54], [4.057, 9.282, 2.065], [1.077, 1.775, 1.236], [1.767, 2.439, 4.402], [3.75, 4.438, 9.808], [1.078, 6.252, 5.357], [6.041, 0.964, 6.264], [3.123, 6.822, 8.261], [0.567, 0.625, 6.162], [6.322, 8.654, 7.699], [8.431, 0.027, 8.403], [8.057, 3.629, 1.901], [7.967, 5.156, 8.928], [5.586, 6.91, 9.421], [10.291, 2.917, 6.761], [10.514, 8.682, 9.542], [2.108, 3.951, 6.913], [6.471, 1.161, 1.202], [1.17, 6.433, 9.91], [6.26, 5.373, 0.905], [1.589, 10.241, 3.702], [8.491, 7.081, 5.518], [3.763, 1.495, 9.716], [8.547, 9.78, 6.089], [1.622, 9.619, 0.793], [1.57, 4.302, 1.388], [3.994, 10.515, 4.699], [3.451, 8.186, 5.777], [4.425, 2.738, 4.877], [2.461, 4.842, 3.945], [8.755, 7.92, 7.987], [0.469, 8.753, 5.652], [6.1, 5.645, 7.287], [0.448, 0.658, 8.868], [5.851, 7.488, 2.697], [8.517, 8.446, 3.277], [10.193, 3.238, 3.361], [9.377, 4.723, 5.315], [3.161, 6.981, 0.753], [6.435, 4.926, 4.217], [3.487, 1.144, 1.701], [8.481, 10.145, 0.296], [3.282, 7.207, 3.492], [1.814, 9.181, 7.774], [8.16, 7.273, 0.134], [5.148, 3.312, 7.758], [4.106, 5.73, 5.907], [1.476, 3.184, 9.394], [4.078, 3.531, 2.13], [6.016, 0.331, 9.187], [3.023, 1.007, 7.051], [6.067, 7.887, 5.378], [7.356, 3.362, 5.998], [8.562, 5.822, 2.887], [6.349, 3.069, 10.186], [0.56, 7.106, 2.678], [9.406, 2.07, 0.084], [4.015, 9.033, 9.923]]}}, "structure_relaxed_by_dft": {"cubic_cell_side_angstrom": 10.473, "positions_angstrom": {"Al": [[2.81, 6.462, 5.015], [7.576, 8.319, 6.436], [2.516, 10.198, 2.194], [3.188, 3.209, 3.684], [5.433, 1.131, 4.5], [8.036, 5.647, 1.161]], "Hf": [[5.86, 4.814, 9.21], [8.726, 4.286, 7.289], [10.188, 9.499, 7.559], [4.763, 0.082, 0.466], [5.058, 7.401, 0.782], [2.081, 5.05, 8.639], [10.108, 7.445, 4.404], [2.094, 6.075, 2.154], [10.178, 3.409, 1.291], [2.272, 9.887, 5.808], [6.062, 3.178, 1.728], [1.293, 2.035, 7.648], [5.425, 4.173, 5.859], [0.15, 1.181, 3.975], [4.671, 8.678, 3.974], [4.774, 1.372, 7.897], [7.638, 1.496, 9.825], [2.141, 8.232, 9.584], [7.172, 6.742, 3.934], [8.027, 1.225, 6.521], [7.352, 8.827, 9.385], [7.706, 9.922, 2.278], [10.443, 0.191, 0.301], [8.166, 3.586, 3.997], [4.851, 7.208, 7.239], [9.647, 6.56, 9.397], [2.802, 2.805, 0.501], [0.811, 4.182, 5.265]], "O": [[9.593, 5.136, 0.446], [10.403, 5.328, 7.925], [9.556, 0.37, 2.394], [6.284, 9.068, 0.736], [8.793, 1.643, 4.699], [7.99, 2.541, 8.142], [6.218, 10.164, 3.636], [6.48, 2.311, 3.526], [4.038, 9.245, 2.053], [1.09, 1.745, 1.249], [1.758, 2.408, 4.395], [3.732, 4.431, 9.769], [1.081, 6.219, 5.361], [6.049, 0.979, 6.244], [3.114, 6.78, 8.218], [0.552, 0.626, 6.142], [6.267, 8.658, 7.631], [8.415, 0.076, 8.343], [8.026, 3.63, 1.855], [7.932, 5.152, 8.937], [5.592, 6.897, 9.355], [10.169, 2.888, 6.753], [10.465, 8.657, 9.524], [2.071, 3.914, 6.887], [6.458, 1.152, 1.21], [1.162, 6.411, 9.882], [6.216, 5.356, 0.907], [1.582, 10.169, 3.692], [8.441, 7.048, 5.527], [3.781, 1.498, 9.691], [8.514, 9.761, 6.048], [1.649, 9.586, 0.777], [1.57, 4.279, 1.375], [3.982, 10.472, 4.701], [3.425, 8.14, 5.749], [4.402, 2.713, 4.853], [2.43, 4.811, 3.928], [8.691, 7.91, 7.97], [0.451, 8.711, 5.632], [6.116, 5.602, 7.241], [0.46, 0.648, 8.836], [5.827, 7.454, 2.687], [8.475, 8.392, 3.271], [10.169, 3.233, 3.332], [9.343, 4.737, 5.274], [3.152, 6.959, 0.738], [6.398, 4.893, 4.168], [3.494, 1.159, 1.73], [8.425, 10.098, 0.261], [3.288, 7.152, 3.468], [1.802, 9.126, 7.741], [8.11, 7.247, 0.163], [5.112, 3.287, 7.722], [4.099, 5.69, 5.88], [1.455, 3.172, 9.367], [4.051, 3.553, 2.122], [6.014, 0.298, 9.169], [3.011, 0.988, 7.051], [6.034, 7.847, 5.35], [7.345, 3.346, 5.949], [8.545, 5.768, 2.898], [6.288, 3.05, 10.157], [0.559, 7.078, 2.667], [9.384, 2.049, 0.072], [4.024, 8.99, 9.868]]}}, "run_times": ["melt and quench on the learned potential PET-MAD-S 1.6, 3 runs (99 atoms): 6,828 to 7,754 s each on 4 vCPUs (AMD EPYC).", "r²SCAN+rVV10 relaxation in VASP, 6 runs (99 atoms): 297 to 427 s each on 16 vCPUs (AMD EPYC, Intel Xeon).", "r²SCAN response to a field in VASP, 4 runs (99 atoms): 801 to 1,621 s each on 16 vCPUs (AMD EPYC, Intel Xeon).", "r²SCAN+rVV10 force constants in VASP, 4 runs (99 atoms): 491 to 1,129 s each on 16 vCPUs (AMD EPYC, Intel Xeon).", "r²SCAN+rVV10 elastic constants in VASP, 6 runs (99 atoms): 698 to 1,763 s each on 16 vCPUs (AMD EPYC, Intel Xeon).", "HSE06 levels in VASP, 4 runs (99 atoms): 146 to 291 s each on 16 vCPUs (AMD EPYC, Intel Xeon).", "r²SCAN optical spectrum in VASP, 4 runs (99 atoms): 432 to 995 s each on 16 vCPUs (AMD EPYC, Intel Xeon).", "melt and quench on the learned potential PET-MAD-S 1.6 (with VASP's single points, to correct its pressure), 3 runs (99 atoms): 4,969 to 6,350 s each on 4 vCPUs (AMD EPYC)."]}